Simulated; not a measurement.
{"formula": "Ba5SrO6", "space_group": "C2/m", "property": "point defect", "of": {"defect": "interstitial Ba"}, "method": {"name": "r²SCAN supercell at one k-point, searched from several starting structures in PBEsol, relaxed in VASP, given its energies by single points in our DFT code, corrected for its size, and set against HSE06's band edges", "program": "VASP 6.6.1 for the supercells' structures, with our DFT code for their energies, our DFT code for the band edges and the permittivity, and pydefect 0.10.1 for the correction", "known_error": "This sort of defect wasn't checked systematically, but donors' levels deeper than 0.1 eV were 0.4 eV from measured ones on average, and anion vacancies' 0.6 eV; formation energies were 0.5 eV off for Schottky and Frenkel pairs, nearly all in halides, and a like calculation of neutral oxygen vacancies was 0.8 eV off. All those tests but the oxygen vacancies' had VASP's energies for the supercells, and not our DFT code's. The cells weren't relaxed again in our DFT code, which would usually change the energies only slightly."}, "notes": ["Charges from +2 to 0 were calculated, in a supercell of 48 atoms whose images lie 10.3 Å apart. There, at one mean-value k-point, away from Γ, VASP relaxed 16 defect structures with PBEsol, and then, with r²SCAN, the best at each charge that the defect held. A relaxation stops, often at its first step in the second functional, once it is predicted to gain under 4 meV more in the first or 8 meV in the second, and that gain is counted. One that runs out of steps may have up to 50 meV left. The size correction (after Kumagai and Oba) uses a static permittivity of 47 to 50 by axis.", "Only its likeliest places were calculated, so a lower one may have been missed. Only the nearest neighbours are listed, so longer bonds may be left out. HSE06 often makes so wide a gap too narrow, by a few tenths of an eV or, in the widest, by over 2 eV, so levels may lie further from one edge or both than is given, and one just inside the true gap may be missed. The edges' error also passes into the formation energies of charged states, and of those with a shallow or localised carrier.", "The remaining notes are on the crystal's structure and ground state.", "The gap in r²SCAN is typically 20 to 30% too narrow, by our tests."], "structure": {"cell": {"a": 6.717, "b": 11.636, "c": 6.706, "beta": 109.49}, "sites": [["Ba", "2a", 0, 0, 0], ["Ba", "4g", 0, 0.3355, 0], ["Ba", "4h", 0, 0.1672, 0.5], ["Sr", "2d", 0, 0.5, 0.5], ["O", "4i", 0.2611, 0, 0.7452], ["O", "8j", 0.2415, 0.3398, 0.7439]], "relaxed_in": "r²SCAN", "starting_structure": "a calculated one from the Alexandria database"}, "values": {"host_band_gap_eV": 3.48, "stable_charges": [2, 1, 0], "further_charges_may_be_stable": true, "transition_levels": [{"charges": "+2/+1", "above_valence_band_eV": 3.47, "below_conduction_band_eV": 0.01, "kind": "shallow donor"}, {"charges": "+1/0", "above_valence_band_eV": 3.48, "below_conduction_band_eV": 0.0, "kind": "shallow donor"}], "formation_energy_with_fermi_level_at_valence_band_top_eV": {"+2": -2.56, "+1": 0.91, "0": 4.38}, "formation_energy_with_fermi_level_in_mid_gap_eV": 0.92, "growth_for_these_energies": {"favours_the_defect": "most", "chemical_potentials_from_elements_at_0_K_eV": {"Ba": -0.06}, "in_equilibrium_with": ["the phases into which the crystal would decompose, in its place", "solid BaO from the Materials Project", "solid Ba₂O from our own calculations"]}, "opposite_growth": {"chemical_potentials_from_elements_at_0_K_eV": {"Ba": -4.42}, "in_equilibrium_with": ["the phases into which the crystal would decompose, in its place", "O₂ gas at 1000 K and 1 bar", "solid BaO from the Materials Project"], "adds_to_formation_energy_eV": 4.36}}, "ground_state": {"method": "r²SCAN", "program": "our DFT code", "energy_above_hull_meV_per_atom": 13, "magnetic_order": "none"}, "notes_on_the_results": {"notes": ["Aligned by the mean electrostatic potential, HSE06's valence-band top lies 0.73 eV below r²SCAN's, and its conduction-band bottom 0.30 eV above r²SCAN's, whose gap is 2.45 eV with the supercell's settings. Unless it is said below, a deep level stays put while those edges move, so its depth changes by that edge's shift.", "The formation energies and levels are from single points in our DFT code with r²SCAN, at the same k-point, on the structures that VASP relaxed: the perfect cell's and the defect's at charges of +2, +1 and 0. The elements' energies are our DFT code's too, as the chemical potentials are. The structures, the spins, the orbitals that decide which states count and the band masses are VASP's. So are r²SCAN's own gap and band edges above.", "The level (+2/+1) is shallow: no deeper state of its electron was found by a search that began in PBEsol, and a hydrogen-like model with a calculated band mass of 0.48 free-electron masses binds it by roughly 0.011 eV. The level (+1/0) is shallow: no deeper state of its electron was found by a search that began in PBEsol, and a hydrogen-like model with a calculated band mass of 0.48 free-electron masses binds it by under 0.01 eV.", "At a charge of +2, it has 4 O at 2.53 to 2.97 Å and 1 Sr at 2.98 Å, and one Sr atom has moved 2.4 Å away from it.", "These energies put the crystal 13 meV per atom above its competing phases of other formulas, which is within the functional's error, so it is taken as level with them, which narrows the chemical potentials' range or fixes them. From its element at 0 K, whatever else that would form, it costs 0.06 eV less.", "No run was made at a negative charge, since the search stops where PBEsol shows no level of the defect's own for more electrons, so such a state isn't ruled out. At charges of +2 and 0, seven of the structures began with this Ba exchanged with a nearby Sr, or in a further void, between cations. Low-lying results were relaxed at neighbouring charges too. The promising ones were relaxed with r²SCAN too, and were to count only where they lay over 0.05 eV below the best other structure. In VASP's runs with r²SCAN, those led to a lower structure than the rest of the search did, by 0.92 eV at +2. At +2 this Ba has taken the place of one Sr, and lies 0.61 Å from that site. So the defect is there really Ba on Sr's site, with an interstitial Sr 2.98 Å away. At +2 that Sr has 4 O at 2.33 Å. No barrier between the forms was calculated, so a higher one may persist, with other levels. With a shallow or a trapped carrier, the defect keeps the form that it has at the charge which binds that carrier. The distortions that might trap a carrier at +2 were sought only on the Ba and the atoms nearest it, which needn't include the displaced Sr. Once this Ba has the site of one Sr, and that atom lies about 4.2 Å away or more, the two are taken as separate defects, and aren't counted here. Those may together cost less.", "Where this defect's charge is +2, an atom has left its site, or a carrier lies some way off, so the defect has no clear centre. The size correction's point charge is then put at whichever of several places, among the defect's parts, makes the correction largest. One point charge describes so extended a defect only roughly, so that energy and its levels are less sure.", "O₂ is taken as no richer than at 1000 K and 1 bar, and all else is at 0 K. With the Fermi level less than 1.28 eV above the valence-band top its energy is below zero, so it would form until it had pushed the Fermi level back."]}, "run_times": {"this_property": ["Our DFT code, r²SCAN single point, 5 runs: from 8 s (12 atoms, 36 k-points) to 31 s (49 atoms, 1 k-point, spin-polarised, charged cell) on 4 vCPUs (Intel Xeon), summing to 1.8 min.", "Our DFT code, HSE06 single point with band energies (12 atoms, 36 k-points, bands at 1 k-point): 40 s on 16 vCPUs (AMD EPYC).", "Our DFT code, r²SCAN single point with band energies (12 atoms, 100 k-points, bands at 4 k-points): 15 s on 4 vCPUs (Intel Xeon Platinum 8124M).", "Our DFT code, r²SCAN DFPT Γ-point phonons, permittivity and Born charges with their ground state (12 atoms, 4×4×4 k-mesh, further k-points of its own for the field's response): 95 s on 4 vCPUs (Intel Xeon 6975P-C).", "pydefect, finite-size charge corrections, 13 runs: 1 to 4 s each on 4 vCPUs (AMD EPYC), summing to 32 s.", "Its runs, timed or not, include those on the perfect crystal, and any on an element, but not those behind its hull of competing phases."]}}